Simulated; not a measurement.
{"material": "amorphous Ti₀.₈Y₀.₂O₁.₆₃N₀.₁₈ on 4H-SiC", "family": "amorphous insulators on GaN and silicon carbide", "design": {"channel": "4H-SiC", "host": "Ti", "guest": "Y", "share": 0.2, "nitrogen": 0.1}, "what": "one periodic stack of amorphous Ti₀.₈Y₀.₂O₁.₆₃N₀.₁₈ and 4H-SiC(0001), with two interfaces", "formula": "Ti28Y7C120H24N7O68Si120", "method": "Quenched from the melt with the learned potential PET-MAD, and partly relaxed in r²SCAN with the channel's inner planes held. The barriers use this stack's line-up, HSE06 edges for the channel, and dielectric-dependent PBE0 edges for the vibrating glass. The channel is two mirrored halves, whose backs are capped with hydrogen and face each other across a gap.", "check_against_measurements": {"summary": "Barriers for holes were compared with 18 photoemission values from three groups, mostly of simple oxides on GaN. A change of insulator within one group's values was 0.63 eV off, against 1.03 eV for predicting no change, but among the metal oxides alone it was hardly better than predicting no change. Barriers for electrons failed the same check (1.6 eV off, no better than no change), and oxynitrides, the interface's own dipole and the other properties are unchecked.", "properties": {"barrier for holes": {"bar": "missed, with an error in a change of 0.63 eV, where 0.5 was allowed and predicting no change gives 1.03", "least_change_taken_as_resolved": "0.65 eV"}}, "failed": {"barrier for electrons": "an error in a change of 1.63 eV, against a bar of 0.50 and 1.60 for predicting no change"}}, "known_limit": "Against 12 measured cases on GaN and SiC, ten of this method's conduction edges were within about 0.8 eV, as often high as low. MgO's was about 3 eV too low, and that of an oxide of Al and Ti 1.5 eV too high. So a change in the barrier for electrons between insulators was no better than predicting none.", "caveats": ["By our own rule, a cell is partly crystallised if its cations' strongest Bragg peak is over half a perfect crystal's. Glassy ones have 0.15 to 0.4 of it, and some lie between.", "The hybrid's gaps of these glasses can miss those of real films by about 2 eV either way. Silica's is 9.9 eV against a measured 8.9 (Afanas'ev and Stesmans, 2000), and MgO's barriers on GaN are 2.3 eV for holes and 0.1 for electrons, against a measured 1.2 and 2.8 (Supardan and colleagues, 2019)."], "quench_ps": 13.8, "partly_crystallised": false, "strongest_bragg_peak_of_the_cations": 0.271, "barriers_ev": {"electrons": -0.522, "holes": 1.333}, "r2scan_gap_at_one_k_point_ev": 1.987, "largest_force_left_ev_angstrom": 0.209, "structure_from_learned_potential": {"lattice_angstrom": [[9.228, 5.328, 0.0], [-9.228, 5.328, 0.0], [0.0, 0.0, 43.508]], "sites_fractional": [["Si", 0.997, 0.5004, 0.6311], ["Si", 0.1643, 0.835, 0.6302], ["Si", 0.0018, 0.0034, 0.6314], ["Si", 0.166, 0.3357, 0.6317], ["Si", 0.331, 0.6706, 0.6313], ["Si", 0.3352, 0.1704, 0.629], ["Si", 0.4992, 0.5026, 0.629], ["Si", 0.6665, 0.841, 0.6303], ["Si", 0.4986, 0.0035, 0.6295], ["Si", 0.6643, 0.3358, 0.6293], ["Si", 0.8287, 0.6698, 0.6311], ["Si", 0.8313, 0.169, 0.631], ["C", 0.1638, 0.6672, 0.6163], ["C", 0.3312, 0.0012, 0.6153], ["C", 0.1675, 0.1705, 0.6161], ["C", 0.3313, 0.5032, 0.6167], ["C", 0.4976, 0.8355, 0.6159], ["C", 0.5, 0.3364, 0.6145], ["C", 0.6653, 0.672, 0.6159], ["C", 0.8351, 0.0045, 0.6162], ["C", 0.6661, 0.1696, 0.6154], ["C", 0.832, 0.5033, 0.6163], ["C", 0.9974, 0.8342, 0.6164], ["C", 0.999, 0.3348, 0.6167], ["Si", 0.166, 0.6665, 0.5725], ["Si", 0.3327, 1.0, 0.572], ["Si", 0.1666, 0.1675, 0.5724], ["Si", 0.3326, 0.5005, 0.5726], ["Si", 0.4994, 0.8334, 0.5723], ["Si", 0.5001, 0.3337, 0.5716], ["Si", 0.6667, 0.668, 0.5722], ["Si", 0.8339, 0.001, 0.5725], ["Si", 0.6668, 0.1671, 0.572], ["Si", 0.8334, 0.5008, 0.5724], ["Si", 0.9993, 0.8334, 0.5726], ["Si", 0.9998, 0.3334, 0.5727], ["C", 0.1667, 0.5, 0.5577], ["C", 0.3333, 0.8333, 0.5577], ["C", 0.1667, 1.0, 0.5577], ["C", 0.3333, 0.3333, 0.5577], ["C", 0.5, 0.6667, 0.5577], ["C", 0.5, 0.1667, 0.5577], ["C", 0.6667, 0.5, 0.5577], ["C", 0.8333, 0.8333, 0.5577], ["C", 0.6667, 1.0, 0.5577], ["C", 0.8333, 0.3333, 0.5577], ["C", 0.0, 0.6667, 0.5577], ["C", 0.0, 0.1667, 0.5577], ["Si", 0.1667, 0.5, 0.5141], ["Si", 0.3333, 0.8333, 0.5141], ["Si", 0.1667, 1.0, 0.5141], ["Si", 0.3333, 0.3333, 0.5141], ["Si", 0.5, 0.6667, 0.5141], ["Si", 0.5, 0.1667, 0.5141], ["Si", 0.6667, 0.5, 0.5141], ["Si", 0.8333, 0.8333, 0.5141], ["Si", 0.6667, 1.0, 0.5141], ["Si", 0.8333, 0.3333, 0.5141], ["Si", 0.0, 0.6667, 0.5141], ["Si", 0.0, 0.1667, 0.5141], ["C", 0.1667, 0.6667, 0.4996], ["C", 0.3333, 0.0, 0.4996], ["C", 0.1667, 0.1667, 0.4996], ["C", 0.3333, 0.5, 0.4996], ["C", 0.5, 0.8333, 0.4996], ["C", 0.5, 0.3333, 0.4996], ["C", 0.6667, 0.6667, 0.4996], ["C", 0.8333, 0.0, 0.4996], ["C", 0.6667, 0.1667, 0.4996], ["C", 0.8333, 0.5, 0.4996], ["C", 0.0, 0.8333, 0.4996], ["C", 0.0, 0.3333, 0.4996], ["Si", 0.1667, 0.6667, 0.4562], ["Si", 0.3333, 0.0, 0.4562], ["Si", 0.1667, 0.1667, 0.4562], ["Si", 0.3333, 0.5, 0.4562], ["Si", 0.5, 0.8333, 0.4562], ["Si", 0.5, 0.3333, 0.4562], ["Si", 0.6667, 0.6667, 0.4562], ["Si", 0.8333, 0.0, 0.4562], ["Si", 0.6667, 0.1667, 0.4562], ["Si", 0.8333, 0.5, 0.4562], ["Si", 0.0, 0.8333, 0.4562], ["Si", 0.0, 0.3333, 0.4562], ["C", 1.0, 0.5, 0.4419], ["C", 0.1667, 0.8333, 0.4419], ["C", 0.0, 0.0, 0.4419], ["C", 0.1667, 0.3333, 0.4419], ["C", 0.3333, 0.6667, 0.4419], ["C", 0.3333, 0.1667, 0.4419], ["C", 0.5, 0.5, 0.4419], ["C", 0.6667, 0.8333, 0.4419], ["C", 0.5, 1.0, 0.4419], ["C", 0.6667, 0.3333, 0.4419], ["C", 0.8333, 0.6667, 0.4419], ["C", 0.8333, 0.1667, 0.4419], ["Si", 1.0, 0.5, 0.3984], ["Si", 0.1667, 0.8333, 0.3984], ["Si", 0.0, 0.0, 0.3984], ["Si", 0.1667, 0.3333, 0.3984], ["Si", 0.3333, 0.6667, 0.3984], ["Si", 0.3333, 0.1667, 0.3984], ["Si", 0.5, 0.5, 0.3984], ["Si", 0.6667, 0.8333, 0.3984], ["Si", 0.5, 1.0, 0.3984], ["Si", 0.6667, 0.3333, 0.3984], ["Si", 0.8333, 0.6667, 0.3984], ["Si", 0.8333, 0.1667, 0.3984], ["C", 0.1667, 0.6667, 0.3839], ["C", 0.3333, 0.0, 0.3839], ["C", 0.1667, 0.1667, 0.3839], ["C", 0.3333, 0.5, 0.3839], ["C", 0.5, 0.8333, 0.3839], ["C", 0.5, 0.3333, 0.3839], ["C", 0.6667, 0.6667, 0.3839], ["C", 0.8333, 0.0, 0.3839], ["C", 0.6667, 0.1667, 0.3839], ["C", 0.8333, 0.5, 0.3839], ["C", 0.0, 0.8333, 0.3839], ["C", 0.0, 0.3333, 0.3839], ["H", 0.1667, 0.6667, 0.3593], ["H", 0.3333, 0.0, 0.3593], ["H", 0.1667, 0.1667, 0.3593], ["H", 0.3333, 0.5, 0.3593], ["H", 0.5, 0.8333, 0.3593], ["H", 0.5, 0.3333, 0.3593], ["H", 0.6667, 0.6667, 0.3593], ["H", 0.8333, 0.0, 0.3593], ["H", 0.6667, 0.1667, 0.3593], ["H", 0.8333, 0.5, 0.3593], ["H", 0.0, 0.8333, 0.3593], ["H", 0.0, 0.3333, 0.3593], ["Si", 0.999, 0.5004, 1.0], ["Si", 0.1631, 0.8354, 0.9978], ["Si", 0.002, 0.004, 0.0007], ["Si", 0.1682, 0.3388, 0.0008], ["Si", 0.3319, 0.6704, 0.9996], ["Si", 0.3328, 0.1695, 0.0013], ["Si", 0.5005, 0.5087, 0.999], ["Si", 0.6695, 0.8365, 0.9992], ["Si", 0.4996, 0.0035, 0.9991], ["Si", 0.6678, 0.3331, 0.9996], ["Si", 0.8341, 0.668, 0.0002], ["Si", 0.8334, 0.1682, 0.9987], ["C", 0.1647, 0.6693, 0.0137], ["C", 0.3318, 0.0006, 0.0139], ["C", 0.1681, 0.1714, 0.0148], ["C", 0.3342, 0.5052, 0.0149], ["C", 0.5008, 0.8365, 0.0132], ["C", 0.5015, 0.3383, 0.0131], ["C", 0.6682, 0.6701, 0.0142], ["C", 0.8342, 0.0026, 0.0139], ["C", 0.6661, 0.1669, 0.0144], ["C", 0.8327, 0.4997, 0.0142], ["C", 0.9999, 0.8358, 0.0145], ["C", 0.999, 0.3345, 0.0144], ["Si", 0.1662, 0.6672, 0.0574], ["Si", 0.3328, 0.9995, 0.0576], ["Si", 0.1669, 0.1675, 0.0582], ["Si", 0.3336, 0.5011, 0.0579], ["Si", 0.5002, 0.834, 0.0573], ["Si", 0.5005, 0.3345, 0.0574], ["Si", 0.6669, 0.6674, 0.0576], ["Si", 0.8332, 0.0003, 0.0575], ["Si", 0.6666, 0.1665, 0.0576], ["Si", 0.8332, 0.4996, 0.0577], ["Si", 0.0001, 0.8337, 0.0577], ["Si", 0.9995, 0.3335, 0.0577], ["C", 0.1667, 0.5, 0.0722], ["C", 0.3333, 0.8333, 0.0722], ["C", 0.1667, 1.0, 0.0722], ["C", 0.3333, 0.3333, 0.0722], ["C", 0.5, 0.6667, 0.0722], ["C", 0.5, 0.1667, 0.0722], ["C", 0.6667, 0.5, 0.0722], ["C", 0.8333, 0.8333, 0.0722], ["C", 0.6667, 1.0, 0.0722], ["C", 0.8333, 0.3333, 0.0722], ["C", 0.0, 0.6667, 0.0722], ["C", 0.0, 0.1667, 0.0722], ["Si", 0.1667, 0.5, 0.1157], ["Si", 0.3333, 0.8333, 0.1157], ["Si", 0.1667, 1.0, 0.1157], ["Si", 0.3333, 0.3333, 0.1157], ["Si", 0.5, 0.6667, 0.1157], ["Si", 0.5, 0.1667, 0.1157], ["Si", 0.6667, 0.5, 0.1157], ["Si", 0.8333, 0.8333, 0.1157], ["Si", 0.6667, 1.0, 0.1157], ["Si", 0.8333, 0.3333, 0.1157], ["Si", 0.0, 0.6667, 0.1157], ["Si", 0.0, 0.1667, 0.1157], ["C", 0.1667, 0.6667, 0.1302], ["C", 0.3333, 0.0, 0.1302], ["C", 0.1667, 0.1667, 0.1302], ["C", 0.3333, 0.5, 0.1302], ["C", 0.5, 0.8333, 0.1302], ["C", 0.5, 0.3333, 0.1302], ["C", 0.6667, 0.6667, 0.1302], ["C", 0.8333, 0.0, 0.1302], ["C", 0.6667, 0.1667, 0.1302], ["C", 0.8333, 0.5, 0.1302], ["C", 0.0, 0.8333, 0.1302], ["C", 0.0, 0.3333, 0.1302], ["Si", 0.1667, 0.6667, 0.1736], ["Si", 0.3333, 0.0, 0.1736], ["Si", 0.1667, 0.1667, 0.1736], ["Si", 0.3333, 0.5, 0.1736], ["Si", 0.5, 0.8333, 0.1736], ["Si", 0.5, 0.3333, 0.1736], ["Si", 0.6667, 0.6667, 0.1736], ["Si", 0.8333, 0.0, 0.1736], ["Si", 0.6667, 0.1667, 0.1736], ["Si", 0.8333, 0.5, 0.1736], ["Si", 0.0, 0.8333, 0.1736], ["Si", 0.0, 0.3333, 0.1736], ["C", 1.0, 0.5, 0.188], ["C", 0.1667, 0.8333, 0.188], ["C", 0.0, 0.0, 0.188], ["C", 0.1667, 0.3333, 0.188], ["C", 0.3333, 0.6667, 0.188], ["C", 0.3333, 0.1667, 0.188], ["C", 0.5, 0.5, 0.188], ["C", 0.6667, 0.8333, 0.188], ["C", 0.5, 1.0, 0.188], ["C", 0.6667, 0.3333, 0.188], ["C", 0.8333, 0.6667, 0.188], ["C", 0.8333, 0.1667, 0.188], ["Si", 1.0, 0.5, 0.2315], ["Si", 0.1667, 0.8333, 0.2315], ["Si", 0.0, 0.0, 0.2315], ["Si", 0.1667, 0.3333, 0.2315], ["Si", 0.3333, 0.6667, 0.2315], ["Si", 0.3333, 0.1667, 0.2315], ["Si", 0.5, 0.5, 0.2315], ["Si", 0.6667, 0.8333, 0.2315], ["Si", 0.5, 1.0, 0.2315], ["Si", 0.6667, 0.3333, 0.2315], ["Si", 0.8333, 0.6667, 0.2315], ["Si", 0.8333, 0.1667, 0.2315], ["C", 0.1667, 0.6667, 0.246], ["C", 0.3333, 0.0, 0.246], ["C", 0.1667, 0.1667, 0.246], ["C", 0.3333, 0.5, 0.246], ["C", 0.5, 0.8333, 0.246], ["C", 0.5, 0.3333, 0.246], ["C", 0.6667, 0.6667, 0.246], ["C", 0.8333, 0.0, 0.246], ["C", 0.6667, 0.1667, 0.246], ["C", 0.8333, 0.5, 0.246], ["C", 0.0, 0.8333, 0.246], ["C", 0.0, 0.3333, 0.246], ["H", 0.1667, 0.6667, 0.2706], ["H", 0.3333, 0.0, 0.2706], ["H", 0.1667, 0.1667, 0.2706], ["H", 0.3333, 0.5, 0.2706], ["H", 0.5, 0.8333, 0.2706], ["H", 0.5, 0.3333, 0.2706], ["H", 0.6667, 0.6667, 0.2706], ["H", 0.8333, 0.0, 0.2706], ["H", 0.6667, 0.1667, 0.2706], ["H", 0.8333, 0.5, 0.2706], ["H", 0.0, 0.8333, 0.2706], ["H", 0.0, 0.3333, 0.2706], ["Ti", 0.4213, 0.3578, 0.7531], ["O", 0.8141, 0.6661, 0.6692], ["O", 0.9898, 0.8458, 0.9124], ["O", 0.0162, 0.0075, 0.6684], ["O", 0.5138, 0.3254, 0.9119], ["Ti", 0.8286, 0.3628, 0.6975], ["Ti", 0.6642, 0.4855, 0.8949], ["N", 0.1506, 0.8361, 0.958], ["O", 0.6987, 0.1601, 0.9082], ["O", 0.096, 0.4986, 0.7769], ["O", 0.58, 0.4055, 0.7856], ["O", 0.3215, 0.5562, 0.9118], ["Ti", 0.7253, 0.001, 0.9306], ["O", 0.8417, 0.0078, 0.9011], ["O", 0.3338, 0.6473, 0.7493], ["O", 0.8235, 0.4958, 0.9121], ["Y", 0.8773, 0.2979, 0.7743], ["O", 0.1304, 0.7206, 0.8153], ["O", 0.3192, 0.174, 0.7628], ["O", 0.6657, 0.1852, 0.7139], ["O", 0.6025, 0.6425, 0.7197], ["O", 0.1666, 0.8326, 0.6682], ["O", 0.6593, 0.3364, 0.6675], ["O", 0.3244, 0.6719, 0.9618], ["O", 0.8136, 0.5973, 0.8096], ["Ti", 0.676, 0.0038, 0.6949], ["O", 0.2059, 0.3159, 0.7996], ["O", 0.3514, 0.0485, 0.9123], ["O", 0.7949, 0.3091, 0.8253], ["O", 0.7562, 0.9686, 0.7298], ["O", 0.0167, 0.2528, 0.8465], ["Ti", 0.1858, 0.7138, 0.7717], ["Ti", 0.6411, 0.3314, 0.8192], ["Ti", 0.4956, 0.1616, 0.6945], ["O", 0.8066, 0.5114, 0.7148], ["Ti", 0.5, 0.0294, 0.7992], ["O", 0.917, 0.1235, 0.7834], ["Ti", 0.9964, 0.9596, 0.8729], ["O", 0.0084, 0.7998, 0.8545], ["O", 0.1753, 0.7086, 0.7189], ["Ti", 0.5215, 0.783, 0.8203], ["N", 0.4962, 0.0101, 0.6693], ["Ti", 0.061, 0.1396, 0.8171], ["O", 0.3269, 0.9189, 0.7773], ["O", 0.3319, 0.1628, 0.9628], ["Ti", 0.1424, 0.0076, 0.9354], ["O", 0.844, 0.6623, 0.9632], ["O", 0.63, 0.6321, 0.9044], ["Ti", 0.6583, 0.6121, 0.7944], ["Ti", 0.538, 0.7513, 0.7448], ["Ti", 0.4877, 0.1776, 0.9392], ["N", 0.8286, 0.1684, 0.9594], ["Ti", 0.1689, 0.9774, 0.7625], ["O", 0.6114, 0.4073, 0.8555], ["Ti", 0.9886, 0.7668, 0.8086], ["O", 0.5558, 0.8617, 0.7817], ["N", 0.0385, 0.9652, 0.7929], ["O", 0.5802, 0.9695, 0.8344], ["O", 0.6322, 0.1772, 0.7794], ["Ti", 0.891, 0.9637, 0.7588], ["O", 0.3501, 0.1778, 0.6668], ["Ti", 0.3286, 0.8485, 0.6947], ["O", 0.9874, 0.4879, 0.6693], ["Ti", 0.1434, 0.7122, 0.8618], ["O", 0.9988, 0.4954, 0.9613], ["Ti", 0.6395, 0.5287, 0.6961], ["O", 0.4935, 0.0142, 0.9608], ["O", 0.6724, 0.8398, 0.9613], ["O", 0.1145, 0.6682, 0.9076], ["O", 0.154, 0.0833, 0.8452], ["O", 0.6203, 0.6906, 0.828], ["Y", 0.1807, 0.166, 0.6985], ["O", 0.9538, 0.3565, 0.7246], ["N", 0.0179, 0.3566, 0.9098], ["O", 0.5445, 0.8421, 0.9146], ["O", 0.0227, 0.0196, 0.9633], ["N", 0.0382, 0.9772, 0.7322], ["O", 0.4734, 0.153, 0.8272], ["O", 0.1436, 0.1072, 0.9011], ["Y", 0.9915, 0.75, 0.7073], ["O", 0.3369, 0.6421, 0.8126], ["Y", 0.3368, 0.8346, 0.9218], ["O", 0.1684, 0.3374, 0.6698], ["Ti", 0.5111, 0.6587, 0.93], ["O", 0.3203, 0.6783, 0.6694], ["O", 0.2643, 0.3694, 0.7343], ["Ti", 0.8468, 0.317, 0.9314], ["O", 0.3081, 0.3769, 0.8662], ["O", 0.6704, 0.8695, 0.6677], ["O", 0.1456, 0.5442, 0.8568], ["O", 0.3167, 0.8437, 0.8694], ["Ti", 0.154, 0.3947, 0.8725], ["Ti", 0.2693, 0.4963, 0.7838], ["O", 0.5006, 0.5341, 0.962], ["Y", 0.1845, 0.501, 0.7064], ["O", 0.5059, 0.3415, 0.7171], ["Ti", 0.9823, 0.6911, 0.9334], ["O", 0.5086, 0.5023, 0.6663], ["O", 0.7519, 0.771, 0.7693], ["O", 0.8173, 0.1703, 0.6692], ["O", 0.4734, 0.553, 0.7736], ["N", 0.0451, 0.7553, 0.7633], ["O", 0.3348, 0.0141, 0.7146], ["Ti", 0.1602, 0.4825, 0.9373], ["O", 0.174, 0.356, 0.9635], ["Y", 0.3595, 0.2082, 0.8699], ["Y", 0.7908, 0.1234, 0.8611], ["O", 0.6637, 0.315, 0.9617], ["O", 0.493, 0.8571, 0.7163], ["O", 0.8842, 0.982, 0.8441]]}, "structure_after_r2scan": {"lattice_angstrom": [[9.228, 5.328, 0.0], [-9.228, 5.328, 0.0], [0.0, 0.0, 43.508]], "sites_fractional": [["Si", 0.9988, 0.4984, 0.6301], ["Si", 0.1664, 0.833, 0.63], ["Si", 0.0014, 1.0, 0.6311], ["Si", 0.1672, 0.3313, 0.631], ["Si", 0.3331, 0.6676, 0.6303], ["Si", 0.3358, 0.1665, 0.6293], ["Si", 0.5003, 0.4997, 0.629], ["Si", 0.6689, 0.8391, 0.6305], ["Si", 0.4999, 0.0002, 0.6292], ["Si", 0.6646, 0.3324, 0.6287], ["Si", 0.8299, 0.6658, 0.6305], ["Si", 0.8323, 0.1669, 0.6301], ["C", 0.1655, 0.6655, 0.6158], ["C", 0.3326, 0.999, 0.6151], ["C", 0.1684, 0.1667, 0.6159], ["C", 0.3326, 0.5, 0.6164], ["C", 0.4999, 0.8331, 0.6157], ["C", 0.5, 0.3334, 0.6146], ["C", 0.6663, 0.6696, 0.616], ["C", 0.8359, 0.0025, 0.6158], ["C", 0.6668, 0.1671, 0.615], ["C", 0.8326, 0.5, 0.6159], ["C", 0.9984, 0.8316, 0.6164], ["C", 0.0007, 0.3327, 0.6163], ["Si", 0.1662, 0.6662, 0.5723], ["Si", 0.333, 0.9996, 0.5719], ["Si", 0.1669, 0.1667, 0.5724], ["Si", 0.3329, 0.4999, 0.5724], ["Si", 0.4999, 0.833, 0.5722], ["Si", 0.4998, 0.3331, 0.5716], ["Si", 0.6668, 0.6677, 0.5723], ["Si", 0.834, 0.0006, 0.5724], ["Si", 0.6666, 0.1665, 0.5719], ["Si", 0.8334, 0.5001, 0.5722], ["Si", 0.9995, 0.8328, 0.5725], ["Si", 0.0001, 0.3329, 0.5724], ["C", 0.1667, 0.5, 0.5577], ["C", 0.3333, 0.8333, 0.5577], ["C", 0.1667, 1.0, 0.5577], ["C", 0.3333, 0.3333, 0.5577], ["C", 0.5, 0.6667, 0.5577], ["C", 0.5, 0.1667, 0.5577], ["C", 0.6667, 0.5, 0.5577], ["C", 0.8333, 0.8333, 0.5577], ["C", 0.6667, 1.0, 0.5577], ["C", 0.8333, 0.3333, 0.5577], ["C", 0.0, 0.6667, 0.5577], ["C", 0.0, 0.1667, 0.5577], ["Si", 0.1667, 0.5, 0.5141], ["Si", 0.3333, 0.8333, 0.5141], ["Si", 0.1667, 1.0, 0.5141], ["Si", 0.3333, 0.3333, 0.5141], ["Si", 0.5, 0.6667, 0.5141], ["Si", 0.5, 0.1667, 0.5141], ["Si", 0.6667, 0.5, 0.5141], ["Si", 0.8333, 0.8333, 0.5141], ["Si", 0.6667, 1.0, 0.5141], ["Si", 0.8333, 0.3333, 0.5141], ["Si", 0.0, 0.6667, 0.5141], ["Si", 0.0, 0.1667, 0.5141], ["C", 0.1667, 0.6667, 0.4996], ["C", 0.3333, 0.0, 0.4996], ["C", 0.1667, 0.1667, 0.4996], ["C", 0.3333, 0.5, 0.4996], ["C", 0.5, 0.8333, 0.4996], ["C", 0.5, 0.3333, 0.4996], ["C", 0.6667, 0.6667, 0.4996], ["C", 0.8333, 0.0, 0.4996], ["C", 0.6667, 0.1667, 0.4996], ["C", 0.8333, 0.5, 0.4996], ["C", 0.0, 0.8333, 0.4996], ["C", 0.0, 0.3333, 0.4996], ["Si", 0.1667, 0.6667, 0.4562], ["Si", 0.3333, 0.0, 0.4562], ["Si", 0.1667, 0.1667, 0.4562], ["Si", 0.3333, 0.5, 0.4562], ["Si", 0.5, 0.8333, 0.4562], ["Si", 0.5, 0.3333, 0.4562], ["Si", 0.6667, 0.6667, 0.4562], ["Si", 0.8333, 0.0, 0.4562], ["Si", 0.6667, 0.1667, 0.4562], ["Si", 0.8333, 0.5, 0.4562], ["Si", 0.0, 0.8333, 0.4562], ["Si", 0.0, 0.3333, 0.4562], ["C", 1.0, 0.5, 0.4419], ["C", 0.1667, 0.8333, 0.4419], ["C", 0.0, 0.0, 0.4419], ["C", 0.1667, 0.3333, 0.4419], ["C", 0.3333, 0.6667, 0.4419], ["C", 0.3333, 0.1667, 0.4419], ["C", 0.5, 0.5, 0.4419], ["C", 0.6667, 0.8333, 0.4419], ["C", 0.5, 1.0, 0.4419], ["C", 0.6667, 0.3333, 0.4419], ["C", 0.8333, 0.6667, 0.4419], ["C", 0.8333, 0.1667, 0.4419], ["Si", 1.0, 0.5, 0.3984], ["Si", 0.1667, 0.8333, 0.3984], ["Si", 0.0, 0.0, 0.3984], ["Si", 0.1667, 0.3333, 0.3984], ["Si", 0.3333, 0.6667, 0.3984], ["Si", 0.3333, 0.1667, 0.3984], ["Si", 0.5, 0.5, 0.3984], ["Si", 0.6667, 0.8333, 0.3984], ["Si", 0.5, 1.0, 0.3984], ["Si", 0.6667, 0.3333, 0.3984], ["Si", 0.8333, 0.6667, 0.3984], ["Si", 0.8333, 0.1667, 0.3984], ["C", 0.1667, 0.6667, 0.3839], ["C", 0.3333, 0.0, 0.3839], ["C", 0.1667, 0.1667, 0.3839], ["C", 0.3333, 0.5, 0.3839], ["C", 0.5, 0.8333, 0.3839], ["C", 0.5, 0.3333, 0.3839], ["C", 0.6667, 0.6667, 0.3839], ["C", 0.8333, 0.0, 0.3839], ["C", 0.6667, 0.1667, 0.3839], ["C", 0.8333, 0.5, 0.3839], ["C", 0.0, 0.8333, 0.3839], ["C", 0.0, 0.3333, 0.3839], ["H", 0.1667, 0.6667, 0.3593], ["H", 0.3333, 0.0, 0.3593], ["H", 0.1667, 0.1667, 0.3593], ["H", 0.3333, 0.5, 0.3593], ["H", 0.5, 0.8333, 0.3593], ["H", 0.5, 0.3333, 0.3593], ["H", 0.6667, 0.6667, 0.3593], ["H", 0.8333, 0.0, 0.3593], ["H", 0.6667, 0.1667, 0.3593], ["H", 0.8333, 0.5, 0.3593], ["H", 0.0, 0.8333, 0.3593], ["H", 0.0, 0.3333, 0.3593], ["Si", 0.9993, 0.4982, 0.9998], ["Si", 0.164, 0.8333, 0.9988], ["Si", 0.0008, 0.001, 0.0006], ["Si", 0.1679, 0.3375, 0.0006], ["Si", 0.333, 0.6687, 0.9996], ["Si", 0.3302, 0.1669, 0.0023], ["Si", 0.5003, 0.5057, 0.9994], ["Si", 0.6694, 0.834, 0.9991], ["Si", 0.4996, 0.0021, 0.9998], ["Si", 0.6676, 0.3309, 0.9999], ["Si", 0.834, 0.6657, 0.0003], ["Si", 0.8328, 0.1652, 0.9981], ["C", 0.1654, 0.6669, 0.0137], ["C", 0.3318, 0.9995, 0.0145], ["C", 0.166, 0.1693, 0.0149], ["C", 0.3343, 0.5033, 0.0148], ["C", 0.5012, 0.8351, 0.0132], ["C", 0.5005, 0.3356, 0.0132], ["C", 0.6683, 0.668, 0.0142], ["C", 0.8338, 0.0004, 0.0137], ["C", 0.6668, 0.1655, 0.0144], ["C", 0.8329, 0.498, 0.0141], ["C", 0.9995, 0.8338, 0.0146], ["C", 0.9985, 0.3324, 0.0141], ["Si", 0.1662, 0.6666, 0.0574], ["Si", 0.3327, 0.9992, 0.0579], ["Si", 0.1663, 0.1672, 0.0582], ["Si", 0.3336, 0.5008, 0.0578], ["Si", 0.5003, 0.8337, 0.0573], ["Si", 0.5004, 0.3341, 0.0575], ["Si", 0.6671, 0.6671, 0.0576], ["Si", 0.8332, 1.0, 0.0574], ["Si", 0.6669, 0.1662, 0.0576], ["Si", 0.8332, 0.4992, 0.0577], ["Si", 0.9999, 0.8332, 0.0578], ["Si", 0.9992, 0.3329, 0.0576], ["C", 0.1667, 0.5, 0.0722], ["C", 0.3333, 0.8333, 0.0722], ["C", 0.1667, 1.0, 0.0722], ["C", 0.3333, 0.3333, 0.0722], ["C", 0.5, 0.6667, 0.0722], ["C", 0.5, 0.1667, 0.0722], ["C", 0.6667, 0.5, 0.0722], ["C", 0.8333, 0.8333, 0.0722], ["C", 0.6667, 1.0, 0.0722], ["C", 0.8333, 0.3333, 0.0722], ["C", 0.0, 0.6667, 0.0722], ["C", 0.0, 0.1667, 0.0722], ["Si", 0.1667, 0.5, 0.1157], ["Si", 0.3333, 0.8333, 0.1157], ["Si", 0.1667, 1.0, 0.1157], ["Si", 0.3333, 0.3333, 0.1157], ["Si", 0.5, 0.6667, 0.1157], ["Si", 0.5, 0.1667, 0.1157], ["Si", 0.6667, 0.5, 0.1157], ["Si", 0.8333, 0.8333, 0.1157], ["Si", 0.6667, 1.0, 0.1157], ["Si", 0.8333, 0.3333, 0.1157], ["Si", 0.0, 0.6667, 0.1157], ["Si", 0.0, 0.1667, 0.1157], ["C", 0.1667, 0.6667, 0.1302], ["C", 0.3333, 0.0, 0.1302], ["C", 0.1667, 0.1667, 0.1302], ["C", 0.3333, 0.5, 0.1302], ["C", 0.5, 0.8333, 0.1302], ["C", 0.5, 0.3333, 0.1302], ["C", 0.6667, 0.6667, 0.1302], ["C", 0.8333, 0.0, 0.1302], ["C", 0.6667, 0.1667, 0.1302], ["C", 0.8333, 0.5, 0.1302], ["C", 0.0, 0.8333, 0.1302], ["C", 0.0, 0.3333, 0.1302], ["Si", 0.1667, 0.6667, 0.1736], ["Si", 0.3333, 0.0, 0.1736], ["Si", 0.1667, 0.1667, 0.1736], ["Si", 0.3333, 0.5, 0.1736], ["Si", 0.5, 0.8333, 0.1736], ["Si", 0.5, 0.3333, 0.1736], ["Si", 0.6667, 0.6667, 0.1736], ["Si", 0.8333, 0.0, 0.1736], ["Si", 0.6667, 0.1667, 0.1736], ["Si", 0.8333, 0.5, 0.1736], ["Si", 0.0, 0.8333, 0.1736], ["Si", 0.0, 0.3333, 0.1736], ["C", 1.0, 0.5, 0.188], ["C", 0.1667, 0.8333, 0.188], ["C", 0.0, 0.0, 0.188], ["C", 0.1667, 0.3333, 0.188], ["C", 0.3333, 0.6667, 0.188], ["C", 0.3333, 0.1667, 0.188], ["C", 0.5, 0.5, 0.188], ["C", 0.6667, 0.8333, 0.188], ["C", 0.5, 1.0, 0.188], ["C", 0.6667, 0.3333, 0.188], ["C", 0.8333, 0.6667, 0.188], ["C", 0.8333, 0.1667, 0.188], ["Si", 1.0, 0.5, 0.2315], ["Si", 0.1667, 0.8333, 0.2315], ["Si", 0.0, 0.0, 0.2315], ["Si", 0.1667, 0.3333, 0.2315], ["Si", 0.3333, 0.6667, 0.2315], ["Si", 0.3333, 0.1667, 0.2315], ["Si", 0.5, 0.5, 0.2315], ["Si", 0.6667, 0.8333, 0.2315], ["Si", 0.5, 1.0, 0.2315], ["Si", 0.6667, 0.3333, 0.2315], ["Si", 0.8333, 0.6667, 0.2315], ["Si", 0.8333, 0.1667, 0.2315], ["C", 0.1667, 0.6667, 0.246], ["C", 0.3333, 0.0, 0.246], ["C", 0.1667, 0.1667, 0.246], ["C", 0.3333, 0.5, 0.246], ["C", 0.5, 0.8333, 0.246], ["C", 0.5, 0.3333, 0.246], ["C", 0.6667, 0.6667, 0.246], ["C", 0.8333, 0.0, 0.246], ["C", 0.6667, 0.1667, 0.246], ["C", 0.8333, 0.5, 0.246], ["C", 0.0, 0.8333, 0.246], ["C", 0.0, 0.3333, 0.246], ["H", 0.1667, 0.6667, 0.2706], ["H", 0.3333, 0.0, 0.2706], ["H", 0.1667, 0.1667, 0.2706], ["H", 0.3333, 0.5, 0.2706], ["H", 0.5, 0.8333, 0.2706], ["H", 0.5, 0.3333, 0.2706], ["H", 0.6667, 0.6667, 0.2706], ["H", 0.8333, 0.0, 0.2706], ["H", 0.6667, 0.1667, 0.2706], ["H", 0.8333, 0.5, 0.2706], ["H", 0.0, 0.8333, 0.2706], ["H", 0.0, 0.3333, 0.2706], ["Ti", 0.4272, 0.3221, 0.7558], ["O", 0.8158, 0.6552, 0.6686], ["O", 0.9996, 0.829, 0.9121], ["O", 0.0127, 0.0027, 0.6681], ["O", 0.5127, 0.3214, 0.9137], ["Ti", 0.8287, 0.3495, 0.6955], ["Ti", 0.6681, 0.4796, 0.8977], ["N", 0.1547, 0.8317, 0.9587], ["O", 0.7184, 0.1492, 0.9049], ["O", 0.0861, 0.4536, 0.7754], ["O", 0.5842, 0.379, 0.7856], ["O", 0.3306, 0.5475, 0.9124], ["Ti", 0.7348, 0.9917, 0.9291], ["O", 0.8487, 0.9875, 0.8998], ["O", 0.3259, 0.6084, 0.7431], ["O", 0.8294, 0.486, 0.9128], ["Y", 0.857, 0.2404, 0.7664], ["O", 0.1037, 0.6746, 0.8189], ["O", 0.3351, 0.1385, 0.7661], ["O", 0.6718, 0.1772, 0.7142], ["O", 0.6272, 0.6408, 0.7187], ["O", 0.1715, 0.831, 0.6678], ["O", 0.6587, 0.3295, 0.6672], ["O", 0.3297, 0.6713, 0.9616], ["O", 0.8, 0.558, 0.8123], ["Ti", 0.6913, 0.0018, 0.6962], ["O", 0.2282, 0.2937, 0.8], ["O", 0.3556, 0.0467, 0.9136], ["O", 0.7901, 0.2781, 0.8264], ["O", 0.802, 0.006, 0.7291], ["O", 0.0289, 0.2434, 0.8461], ["Ti", 0.1779, 0.6725, 0.7807], ["Ti", 0.6637, 0.3378, 0.8225], ["Ti", 0.4949, 0.1468, 0.694], ["O", 0.808, 0.4969, 0.7138], ["Ti", 0.49, 0.0235, 0.8034], ["O", 0.9345, 0.1048, 0.7841], ["Ti", 0.9998, 0.9425, 0.8733], ["O", 0.9993, 0.7788, 0.8538], ["O", 0.1778, 0.6966, 0.7154], ["Ti", 0.5123, 0.7521, 0.8146], ["N", 0.4987, 0.0039, 0.6688], ["Ti", 0.0708, 0.1236, 0.8183], ["O", 0.325, 0.8802, 0.7825], ["O", 0.322, 0.157, 0.9636], ["Ti", 0.1411, 0.9973, 0.9363], ["O", 0.8458, 0.6583, 0.9631], ["O", 0.6373, 0.6297, 0.9054], ["Ti", 0.6558, 0.5869, 0.7925], ["Ti", 0.5204, 0.7121, 0.7408], ["Ti", 0.4813, 0.1766, 0.9422], ["N", 0.8286, 0.1608, 0.9585], ["Ti", 0.1776, 0.9445, 0.7635], ["O", 0.624, 0.3998, 0.859], ["Ti", 0.9728, 0.737, 0.8077], ["O", 0.5818, 0.8168, 0.7763], ["N", 0.052, 0.9458, 0.793], ["O", 0.5709, 0.9387, 0.8302], ["O", 0.6269, 0.1347, 0.7786], ["Ti", 0.9083, 0.9422, 0.7598], ["O", 0.3488, 0.1682, 0.6673], ["Ti", 0.3353, 0.8362, 0.6946], ["O", 0.99, 0.4861, 0.6684], ["Ti", 0.1394, 0.6966, 0.8652], ["O", 0.0012, 0.4952, 0.9611], ["Ti", 0.6428, 0.5131, 0.6951], ["O", 0.4909, 0.013, 0.9615], ["O", 0.6737, 0.8337, 0.9611], ["O", 0.1254, 0.6536, 0.91], ["O", 0.1608, 0.0632, 0.8459], ["O", 0.6072, 0.6579, 0.8255], ["Y", 0.1752, 0.1506, 0.6987], ["O", 0.958, 0.3423, 0.7212], ["N", 0.026, 0.3528, 0.909], ["O", 0.5496, 0.8403, 0.9145], ["O", 0.0172, 0.0089, 0.963], ["N", 0.0501, 0.9517, 0.7324], ["O", 0.4819, 0.1569, 0.8293], ["O", 0.1421, 0.0917, 0.9011], ["Y", 0.9938, 0.7317, 0.7054], ["O", 0.3299, 0.6208, 0.8037], ["Y", 0.3444, 0.8365, 0.9229], ["O", 0.1711, 0.3282, 0.6691], ["Ti", 0.5163, 0.6543, 0.931], ["O", 0.3262, 0.6727, 0.6683], ["O", 0.253, 0.3326, 0.7382], ["Ti", 0.8514, 0.3061, 0.9293], ["O", 0.3149, 0.3629, 0.8671], ["O", 0.6801, 0.8682, 0.6679], ["O", 0.1837, 0.5524, 0.8583], ["O", 0.3037, 0.8472, 0.87], ["Ti", 0.1652, 0.3876, 0.8726], ["Ti", 0.2555, 0.4448, 0.7768], ["O", 0.5021, 0.5276, 0.9622], ["Y", 0.1785, 0.4899, 0.7029], ["O", 0.5054, 0.3272, 0.7179], ["Ti", 0.9891, 0.6798, 0.936], ["O", 0.5099, 0.4953, 0.6664], ["O", 0.794, 0.746, 0.7718], ["O", 0.8196, 0.1698, 0.6683], ["O", 0.4777, 0.5239, 0.77], ["N", 0.0507, 0.7244, 0.766], ["O", 0.3455, 0.0007, 0.7156], ["Ti", 0.1669, 0.4833, 0.9365], ["O", 0.1737, 0.3551, 0.9634], ["Y", 0.3655, 0.1952, 0.8715], ["Y", 0.7972, 0.1041, 0.8586], ["O", 0.6614, 0.3108, 0.962], ["O", 0.5077, 0.849, 0.7157], ["O", 0.8938, 0.9699, 0.8425]]}, "definitions": "The barrier for holes is the channel's valence edge less the insulator's, and that for electrons is the insulator's conduction edge less the channel's. By our own rule, the glass's valence edge passes over one filled level for every 20 anions, which in oxides usually puts it 0.2 to 0.7 eV under the highest, and with nitrogen can put it further. Its conduction edge passes over up to as many empty levels that are spread over fewer than ten atoms.", "run_times": ["r²SCAN and HSE06 on the channel's crystal (8 atoms): 8 s on 16 vCPUs (Intel Xeon).", "melt, quench and vibrations of the glass with PET-MAD, 6 runs (104 atoms): 1,960 to 2,512 s each on 4 vCPUs (AMD EPYC).", "r²SCAN relaxation of the glass in the DFT code, 6 runs (104 atoms): 264 to 847 s each on 16 vCPUs (Intel Xeon).", "levels of the glass in the DFT code, once with HSE06 and twice with dielectric-dependent PBE0, 6 runs (104 atoms): 392 to 1,032 s each on 16 vCPUs (Intel Xeon).", "melt and quench of the insulator on the channel with PET-MAD, 10 runs (278 atoms): 1,164 to 3,029 s each on 16 vCPUs (AMD EPYC).", "r²SCAN relaxation of the stack in the DFT code, 10 runs (374 atoms): 220 to 716 s each on 16 vCPUs (Intel Xeon)."]}